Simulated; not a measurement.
{"property": "how strain changes a hop's barrier", "host": "rutile GeO2", "formula": "GeO2", "defect": "an interstitial Na", "symbol": "Na_i", "method": "Plane-wave PAW DFT, in a supercell of 144 sites with one k-point away from Γ, Gaussian smearing of 0.01 eV and no symmetry, at 0 K and without vibrations, dispersion or spin–orbit coupling. The starts are the lowest form and the highest saddle of the lowest path for long-range travel that a search with elastic bands had found in r²SCAN, without strain and with an older build. r²SCAN relaxed the atoms to 0.005 eV/Å without strain, and to 0.01 at each strain of the series. The saddle, to twice those forces, came from a minimum-mode search that tested its curvature and order once but not its ends, and was mostly followed by relaxations across that mode and our own Newton steps along it. HSE06 and PBEsol each moved the atoms again, without strain. Each method has its own lattice and elastic constants, and its cutoff's middle is 570 eV in r²SCAN, 510 eV in HSE06 and 510 eV in PBEsol. Each relaxed cell was searched for lower electronic states. A strained one starts from the unstrained structure and magnetic order, so another form may come lower under strain. Dipoles come from the stress less the perfect supercell's, averaged over the defect's own symmetry. Charged formation energies have Kumagai and Oba's correction, with r²SCAN's static permittivity and its slope in the strain. Their dipoles take the band edge's own slope, in place of the program's estimated offset. A barrier is a plain difference of energies.", "known_error": "This kind missed its check against measurements. The main methods missed five measured migration volumes, all small, by 93% of their mean size on average. Only one was in a host with a gap, germanium, where r²SCAN has the right sign but over twice the size. No saddle's anisotropy was checked. A migration volume can depend on the supercell's size, mostly in oxides and Ge. In r²SCAN a larger supercell changed 13 of 77 migration volumes by over 10% and 0.5 Å³, with a median of 19% among those. Ten of them were among the 32 in oxides, and two among the five in Ge.", "definitions": "Strain and stress are positive in tension. The conventional cell's a lies along x and its b in the plane of x and y, and tensors are listed as xx, yy, zz, yz, xz and xy. The elastic dipole is minus the formation energy's slope in the strain, with the atoms' chemical potentials fixed. The relaxation volume is that energy's slope in the pressure, where 1 Å³ is 6.24 meV/GPa. It's the crystal's change of volume at a fixed number of sites. An atom's listed neighbours are only its nearest, and may leave out bonds that are over about a tenth longer. A charged defect's values depend on where its electrons go, and have the Fermi level tied to the valence band's top unless they name the conduction band. Where a strain splits either edge, dipoles and slopes take its mean. The barrier is the saddle's energy over the lowest form's, which needn't lie beside it, and leaves out the defect's formation. The migration dipole is the saddle's less the mean over the lowest form's orientations, and a positive migration volume means that pressure raises the barrier. Under biaxial strain the crystal is a film on the named plane with a free face, and under uniaxial stress a bar along the named direction with free sides, both by linear elasticity. Slopes are for the printed orientation under each equivalent plane or direction. The series takes at each sign the one that lowers the energy most, as if the defect could turn, and does so for the form and the saddle separately, so it gives the easiest copy of this hop, which needn't be enough for long-range travel. The barrier's slopes hold only while a strain splits the lowest form's orientations by less than kT.", "notes": ["This charge needn't be the stable one at a given Fermi level.", "Without strain, one such path runs only along one line, or any equivalent one, and the search found none as low that spreads further."], "host_crystal": {"space_group": "P4_2/mnm", "a_b_c_Å": {"r²SCAN": [4.412, 4.412, 2.87], "HSE06": [4.408, 4.408, 2.861], "PBEsol": [4.428, 4.428, 2.884]}, "volume_per_atom_Å3": {"r²SCAN": 9.31, "HSE06": 9.27, "PBEsol": 9.42}, "bulk_modulus_GPa": {"r²SCAN": 241, "HSE06": 244, "PBEsol": 220}, "elastic_constants_in_r²SCAN_GPa": {"C11": 324, "C12": 181, "C13": 177, "C33": 581, "C44": 157, "C66": 259}, "band_gap_eV": {"r²SCAN": 2.5, "HSE06": 3.85, "PBEsol": 1.58}, "gap_under_pressure_meV_per_GPa": {"r²SCAN": 51.4, "HSE06": 52.8, "PBEsol": 51.4}}, "lowest_form": {"charge": 1, "net_spin_μB": 0, "structure_in_r²SCAN": {"point_group_within_0.1_Å": "2/m", "in_words": "One Na lies between the sites, with 2 O at 1.93 Å, 4 O at 2.12 Å, 2 Ge at 2.44 Å and 4 Ge at 2.73 Å. The host's other largest moves are O by 0.33 Å and O by 0.33 Å.", "nearest_atoms_Å": ["Na 0.00 0.00 0.00", "O 1.05 1.61 0.00", "O -1.05 -1.61 0.00", "O -1.37 0.84 1.39", "O 1.37 -0.84 -1.39", "O 1.37 -0.84 1.39", "O -1.37 0.84 -1.39", "Ge 2.44 -0.01 0.00", "Ge -2.44 0.01 0.00", "Ge -0.04 -2.32 -1.44", "Ge -0.04 -2.32 1.44", "Ge 0.04 2.32 -1.44", "Ge 0.04 2.32 1.44"]}, "Bader_charges_and_volumes_in_r²SCAN": "Na +0.82 e and 5.2 Å³; the perfect host's Ge +2.61 e and 5.9 Å³; the perfect host's O -1.31 e and 11.0 Å³", "elastic_dipole_eV": {"r²SCAN": [18.7, 25.7, 7.2, 0.0, 0.0, 3.2], "HSE06": [19.7, 26.3, 6.9, 0.0, 0.0, 3.0], "PBEsol": [17.4, 23.8, 7.0, 0.0, 0.0, 2.8]}, "relaxation_volume_Å3": {"r²SCAN": 13.2, "HSE06": 13.6, "PBEsol": 13.5}, "relaxation_volume_with_the_Fermi_level_at_the_conduction_band_Å3": {"r²SCAN": 21.4, "HSE06": 22.0, "PBEsol": 21.8}}, "saddle": {"charge": 1, "net_spin_μB": 0, "structure_in_r²SCAN": {"point_group_within_0.1_Å": "-4", "in_words": "One Na lies between the sites, with 4 O at 1.96 Å and 4 Ge at 2.52 Å.", "nearest_atoms_Å": ["Na 0.00 0.00 0.00", "O 1.54 -0.98 -0.71", "O 0.98 1.54 0.71", "O -1.54 0.98 -0.71", "O -0.98 -1.54 0.71", "Ge 0.03 2.41 -0.73", "Ge -0.03 -2.41 -0.73", "Ge 2.41 -0.03 0.72", "Ge -2.41 0.03 0.72"]}, "Bader_charges_and_volumes_in_r²SCAN": "Na +0.82 e and 5.4 Å³", "elastic_dipole_eV": {"r²SCAN": [23.9, 23.9, 6.2, 0.0, 0.0, 0.0], "HSE06": [24.7, 24.7, 6.0, 0.0, 0.0, 0.0], "PBEsol": [22.1, 22.1, 6.1, 0.0, 0.0, 0.0]}, "relaxation_volume_Å3": {"r²SCAN": 14.0, "HSE06": 14.4, "PBEsol": 14.4}, "relaxation_volume_with_the_Fermi_level_at_the_conduction_band_Å3": {"r²SCAN": 22.3, "HSE06": 22.9, "PBEsol": 22.6}}, "hop": {"largest_moves_between_its_ends": "Na by (0.0, 0.0, -1.4) Å", "barrier_eV": {"r²SCAN": 0.24, "HSE06": 0.23, "PBEsol": 0.21}, "migration_dipole_eV": {"r²SCAN": [1.6, 1.6, -1.0, 0.0, 0.0, 0.0], "HSE06": [1.7, 1.7, -0.9, 0.0, 0.0, 0.0], "PBEsol": [1.5, 1.5, -0.9, 0.0, 0.0, 0.0]}, "migration_volume_Å3": {"r²SCAN": 0.8, "HSE06": 0.8, "PBEsol": 0.8}, "slopes_of_the_barrier": {"meV_per_%_of_biaxial_strain": {"(0 0 1)": {"r²SCAN": -39, "HSE06": -38, "PBEsol": -35}}, "meV_per_%_of_strain_under_uniaxial_stress": {"[1 0 0], [0 1 0]": {"r²SCAN": -10, "HSE06": -11, "PBEsol": -9}}}, "classical_rates_with_an_assumed_prefactor_of_1e13_per_s": {"at_400_°C": {"log10_of_hops_per_s": {"r²SCAN": 11.2, "HSE06": 11.3, "PBEsol": 11.4}, "factor_at_1_GPa_of_pressure": {"r²SCAN": 0.92, "HSE06": 0.91, "PBEsol": 0.92}, "range_of_the_methods_in_decades": 0.2}}}, "agreement_of_the_methods": "Each of the defect's volumes and slopes has 3 methods. Of the 7 that aren't close to zero, they agree on every sign, and their range is a median 3% of the largest size.", "series_in_r²SCAN": {"hydrostatic_pressure": {"volume_change_%": [-1.5, 0.0, 1.5], "pressure_GPa": [3.79, 0.0, -3.44], "lowest_form": {"mean_distance_from_Na_to_its_6_nearest_O_Å": [2.046, 2.057, 2.069]}, "saddle": {"mean_distance_from_Na_to_its_4_nearest_O_Å": [1.954, 1.964, 1.974]}, "barrier_eV": [0.259, 0.241, 0.222]}, "biaxial_strain_on_(0 0 1)": {"strain_%": [-2.0, -1.0, 0.0, 1.0, 2.0], "stress_GPa": [-8.91, -4.21, 0.0, 3.72, 6.98], "volume_change_per_unit_strain": 1.39, "lowest_form": {"mean_distance_from_Na_to_its_6_nearest_O_Å": [2.035, 2.045, 2.057, 2.071, 2.087]}, "saddle": {"mean_distance_from_Na_to_its_4_nearest_O_Å": [1.941, 1.951, 1.964, 1.978, 1.994]}, "barrier_eV": [0.316, 0.279, 0.241, 0.202, 0.167]}, "uniaxial_stress_along_[1 0 0]_unless_another_is_named": {"strain_%": [-1.0, 0.0, 1.0], "stress_GPa": [-2.09, 0.0, 2.06], "volume_change_per_unit_strain": 0.37, "lowest_form": {"direction": ["[1 0 0]", null, "[0 1 0]"], "mean_distance_from_Na_to_its_6_nearest_O_Å": [2.05, 2.057, 2.057]}, "saddle": {"mean_distance_from_Na_to_its_4_nearest_O_Å": [1.961, 1.964, 1.968]}, "barrier_eV": [0.305, 0.241, 0.284]}}, "run_times": ["r²SCAN relaxation and search for lower states of the perfect supercell, in the DFT code (144 atoms): 155 s on 8 vCPUs (Intel Xeon).", "r²SCAN relaxation and search for lower states, in the DFT code (145 atoms): 306 s on 8 vCPUs (Intel Xeon).", "r²SCAN relaxations and searches for lower states under strain of the perfect supercell, in the DFT code, 4 runs (144 atoms): 183 to 333 s each on 8 vCPUs (AMD EPYC).", "r²SCAN relaxations and searches for lower states under strain, in the DFT code (145 atoms): 2,651 s on 8 vCPUs (Intel Xeon).", "r²SCAN saddle search and search for lower states, in the DFT code (145 atoms): 1,354 s on 8 vCPUs (Intel Xeon).", "r²SCAN saddle searches and searches for lower states under strain, in the DFT code (145 atoms): 2,747 s on 8 vCPUs (Intel Xeon).", "HSE06 relaxation and search for lower states of the perfect supercell, in the DFT code (144 atoms): 21 s on one H200.", "HSE06 relaxation and search for lower states, in the DFT code (145 atoms): 611 s on 16 vCPUs (AMD EPYC).", "HSE06 saddle search and search for lower states, in the DFT code (145 atoms): 537 s on 16 vCPUs (AMD EPYC).", "PBEsol relaxation and search for lower states of the perfect supercell, in the DFT code (144 atoms): 51 s on 8 vCPUs (AMD EPYC).", "PBEsol relaxation and search for lower states, in the DFT code (145 atoms): 93 s on 8 vCPUs (AMD EPYC).", "PBEsol saddle search and search for lower states, in the DFT code (145 atoms): 82 s on 8 vCPUs (AMD EPYC)."]}